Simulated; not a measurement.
{"formula": "CsPbInCl6", "space_group": "P312", "property": "relaxed structure and formation energy", "method": {"name": "r²SCAN+rVV10", "program": "dft"}, "notes": ["A learned potential took the relaxation's first steps, and DFT finished it. No distortion of lower symmetry was looked for, except any that an order of spins or orbitals brings, so the crystal may be unstable against one.", "The values with spin–orbit coupling rest on a further run, with no atom moved. All the others leave it out. In our tests on four compounds of Pb, formation energies lay 0.12 eV per atom below measured enthalpies on average without the coupling, and 0.03 below with it.", "The hull is built from a list of measured and predicted phases of these elements, in the same method. Most of those were relaxed by a learned potential and then loosely by DFT, which in a few left the potential's cell as it was.", "Without spin–orbit coupling, which lowers free atoms of Tl, Pb, Bi and Po, the cohesive energy is too high.", "The formation energy is relative to bcc Cs, fcc Pb, fcc In and Cl₂ molecules.", "Our list of phases has no other structure of this formula, so none was compared.", "Without spin–orbit coupling, the gap in r²SCAN+rVV10 of a halide of Tl or Pb is typically about 10% too narrow."], "values": {"formation_energy_eV_per_atom": -1.644, "energy_above_hull_meV_per_atom": 67, "cohesive_energy_eV_per_atom": 3.24, "band_gap_eV": 3.85, "gap_is_direct": false, "least_direct_gap_eV": 4.07, "density_g_per_cm3": 3.44, "volume_Å3_per_atom": 35.85, "magnetic_order": "none", "formation_energy_with_spin_orbit_eV_per_atom": -1.609, "band_gap_with_spin_orbit_eV": 3.82, "least_direct_gap_with_spin_orbit_eV": 4.0, "dimensions_of_bonding": 3, "is_polar": false, "nearest_neighbours_Å": {"In–Cl": 2.53, "Pb–Cl": 2.89, "Cs–Cl": 3.43}, "neighbours": {"Cs": "6 Cl at 3.43 Å [CsCl₆ octahedron, angles 84 to 101°]", "Pb": "6 Cl at 2.89 Å [PbCl₆ octahedron, angles 75 to 96°]", "In": "6 Cl at 2.53 Å [InCl₆ octahedron, angles 88 to 95°]", "Cl": "1 In at 2.53 Å, 1 Pb at 2.89 Å (In–Cl–Pb 99°) and 1 Cs at 3.43 Å"}, "lowest_mixture_of_other_formulas": [{"formula": "Cs3In2Cl9", "space_group": "R-3c", "share_of_atoms": 0.518, "formation_energy_eV_per_atom": -1.942, "structure_is_from": "the Materials Project"}, {"formula": "PbCl2", "space_group": "Pnma", "share_of_atoms": 0.333, "formation_energy_eV_per_atom": -1.464, "structure_is_from": "the Materials Project"}, {"formula": "InCl3", "space_group": "C2/m", "share_of_atoms": 0.148, "formation_energy_eV_per_atom": -1.461, "structure_is_by_analogy": true}], "energy_above_that_mixture_meV_per_atom": 67}, "structure": {"cell": {"a": 7.138, "c": 7.312}, "sites": [["Cs", "1a", 0, 0, 0], ["Pb", "1d", "1/3", "2/3", 0.5], ["In", "1f", "2/3", "1/3", 0.5], ["Cl", "6l", 0.3898, 0.0374, 0.7042]], "relaxed_in": "r²SCAN+rVV10", "before_relaxation": {"source": "a calculated one from the Alexandria database", "space_group": "P312", "cell": {"a": 7.268, "c": 7.509}, "sites": [["Cs", "1a", 0, 0, 0], ["Pb", "1d", "1/3", "2/3", 0.5], ["In", "1f", "2/3", "1/3", 0.5], ["Cl", "6l", 0.3926, 0.0367, 0.7004]]}}, "notes_on_the_results": {"notes": ["Through its 6 Cl, Pb shares edges with 3 In. Through its 6 Cl, In shares edges with 3 Pb. That count leaves out Cs.", "No moments survive from a start with parallel spins.", "The band gap is indirect, from a point near k = (0.33, 0.33, 0.36) to Γ. The least direct gap lies at a point near k = (0.08, 0.08, 0). Here k is in the reciprocal axes of the conventional cell."], "on_the_method": {"known_error": "On compounds with a large volume per atom in our tests, it missed measured formation enthalpies by 0.06 eV per atom and volumes by 1.7% on average. Its competing phases and elements may have used any of our builds. Put on one zero, their energies agreed within 0.13 meV per atom in nine of ten, but about one magnetic run in fifty ended in another state."}}, "run_times": {"relaxation_and_ground_state": ["The learned potential PET-MAD, first guess at the structure, which DFT may not use (9 atoms): 9 s on 4 vCPUs (Intel Xeon).", "r²SCAN+rVV10 single point, 2 runs (9 atoms): 5 s (3×3×3 k-mesh) and 19 s (48 k-points, spin-polarised) on 4 vCPUs.", "r²SCAN+rVV10 relaxation (9 atoms, 48 k-points, 7 steps): 26 s on 4 vCPUs (Intel Xeon).", "r²SCAN+rVV10 relaxation (9 atoms, 150 k-points, 2 steps): 7 s on 16 vCPUs (AMD EPYC).", "r²SCAN+rVV10 single point with band energies, 3 runs (9 atoms, 4×4×4 k-mesh): from 17 s (bands at 15 k-points) to 45 s (bands at 34 k-points) on 4 vCPUs (Intel Xeon), summing to 80 s.", "r²SCAN+rVV10+SOC single point with band energies (9 atoms, 3×3×3 k-mesh, bands at 11 k-points): 17 s on 16 vCPUs (Intel Xeon).", "Together these used 16 vCPU-minutes."]}}